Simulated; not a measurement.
{"material": "amorphous La₀.₅Ta₀.₅O₁.₇₁N₀.₁₉ on InGaAs₂", "family": "amorphous insulators on silicon, germanium and other cubic channels", "design": {"channel": "InGaAs2", "host": "Ta", "guest": "La", "share": 0.5, "nitrogen": 0.1}, "what": "one cell of amorphous La₀.₅Ta₀.₅O₁.₇₁N₀.₁₉", "formula": "La16Ta16N6O55", "method": "Quenched from the melt with the learned potential PET-MAD, which also gave the vibrations, and relaxed with its cell in r²SCAN (our DFT code). The gap with vibrations is from one snapshot, so its difference from the gap at rest is noisy. A gap is at Γ. It passes over one filled level for every 20 anions, and up to as many empty ones that are spread over fewer than ten atoms. The optical permittivity is from r²SCAN in VASP.", "check_against_measurements": {"summary": "This method failed its check, against internal photoemission from one group on 12 channels and photoemission from seven groups on silicon. Between channels, a change in the insulator's conduction edge over the channel's valence edge was 0.68 eV off (root mean square), where 0.5 was allowed and predicting no change gives 0.70. A change of insulator was 0.69 eV off for electrons, against 0.64, and 0.87 for holes, against 0.92. Without silica, both were about twice as far off as predicting no change. Against internal photoemission, the conduction edges of insulators other than silica lay 0.5 eV too low on silicon, on average, and 0.5 eV too high on germanium. Barriers for holes were 0.7 eV too high on average, and Al₂O₃'s and HfO₂'s on silicon 0.9 to 2.3 eV too high. Nine of the alloy channels weren't compared, SiGe among them. The channel's gap, which the barrier for electrons subtracts, is unchecked, as are the density, the permittivity and the bonds.", "properties": {}}, "caveats": ["By our own rule, a cell is partly crystallised if its cations' strongest Bragg peak is over half a perfect crystal's. Glassy ones have 0.15 to 0.4 of it, and some lie between.", "The hybrid's gaps of these glasses can miss those of real films by about 2 eV either way. Silica's is 9.9 eV against a measured 8.9 (Afanas'ev and Stesmans, 2000)."], "quench_ps": 13.8, "partly_crystallised": true, "density_g_cm3": 7.359, "optical_permittivity_zz": 4.539, "gap_ev": {"r2scan": 3.469, "hse06": 4.387, "dielectric_dependent_pbe0": 4.899, "dielectric_dependent_pbe0_with_vibrations": 4.777}, "cations": {"La": {"anions_around": 7.5, "median_bond_angstrom": 2.53}, "Ta": {"anions_around": 5.562, "median_bond_angstrom": 1.97}}, "largest_force_left_ev_angstrom": 0.045, "structure_from_learned_potential": {"lattice_angstrom": [[11.174, 0.0, 0.0], [0.0, 11.174, 0.0], [0.0, 0.0, 11.174]], "sites_fractional": [["O", 0.9918, 0.728, 0.376], ["La", 0.3985, 0.6645, 0.4713], ["N", 0.5754, 0.0743, 0.092], ["Ta", 0.7807, 0.6377, 0.0869], ["O", 0.0257, 0.5224, 0.687], ["O", 0.398, 0.9783, 0.9457], ["N", 0.7372, 0.9979, 0.666], ["Ta", 0.6183, 0.6973, 0.7576], ["La", 0.9802, 0.3883, 0.2591], ["La", 0.7538, 0.1883, 0.1031], ["O", 0.6241, 0.1055, 0.446], ["O", 0.2707, 0.676, 0.6591], ["O", 0.7838, 0.4662, 0.0039], ["La", 0.7613, 0.1785, 0.7802], ["O", 0.2663, 0.0195, 0.5771], ["O", 0.1069, 0.8319, 0.1877], ["O", 0.5146, 0.84, 0.0969], ["Ta", 0.2726, 0.1771, 0.2768], ["O", 0.398, 0.4481, 0.4099], ["La", 0.0754, 0.696, 0.5869], ["O", 0.768, 0.745, 0.6832], ["O", 0.7622, 0.0146, 0.952], ["O", 0.3478, 0.2241, 0.7492], ["N", 0.9085, 0.0195, 0.4596], ["O", 0.8078, 0.2709, 0.3104], ["Ta", 0.0619, 0.1897, 0.0134], ["O", 0.4539, 0.7355, 0.7942], ["N", 0.6088, 0.6094, 0.0649], ["Ta", 0.5795, 0.9625, 0.9675], ["O", 0.6006, 0.2481, 0.6551], ["La", 0.2332, 0.9094, 0.0309], ["La", 0.8714, 0.867, 0.8596], ["La", 0.2475, 0.46, 0.0684], ["O", 0.0822, 0.2816, 0.7049], ["O", 0.6283, 0.4519, 0.3873], ["N", 0.2794, 0.4314, 0.6202], ["O", 0.207, 0.8027, 0.4411], ["Ta", 0.6065, 0.4427, 0.9765], ["O", 0.8383, 0.5487, 0.218], ["La", 0.6433, 0.4297, 0.6069], ["O", 0.4235, 0.5101, 0.1891], ["O", 0.7823, 0.7799, 0.1801], ["La", 0.7456, 0.6441, 0.382], ["O", 0.4316, 0.25, 0.2628], ["O", 0.1602, 0.0542, 0.3536], ["Ta", 0.936, 0.4003, 0.6048], ["O", 0.0633, 0.3508, 0.4686], ["O", 0.2055, 0.2795, 0.9318], ["O", 0.8464, 0.4981, 0.5027], ["La", 0.5807, 0.9449, 0.2885], ["O", 0.3763, 0.0272, 0.3007], ["O", 0.3461, 0.6644, 0.009], ["O", 0.2014, 0.3353, 0.2612], ["O", 0.9725, 0.8673, 0.6617], ["Ta", 0.1421, 0.6958, 0.286], ["O", 0.6283, 0.5403, 0.8173], ["Ta", 0.785, 0.144, 0.4191], ["O", 0.642, 0.2838, 0.927], ["O", 0.104, 0.5735, 0.1836], ["O", 0.0732, 0.0284, 0.9581], ["N", 0.8248, 0.3869, 0.7293], ["Ta", 0.4683, 0.6848, 0.1439], ["O", 0.2724, 0.2293, 0.454], ["O", 0.2368, 0.1357, 0.115], ["Ta", 0.2911, 0.9471, 0.4325], ["O", 0.1795, 0.7757, 0.8645], ["La", 0.0796, 0.1339, 0.5421], ["O", 0.8868, 0.6768, 0.959], ["O", 0.5606, 0.0703, 0.8303], ["La", 0.9338, 0.9204, 0.2686], ["O", 0.6119, 0.3673, 0.1423], ["La", 0.4982, 0.0815, 0.631], ["La", 0.9494, 0.4634, 0.8895], ["O", 0.7679, 0.0462, 0.2655], ["O", 0.6608, 0.8102, 0.8852], ["Ta", 0.2383, 0.4012, 0.4628], ["O", 0.1867, 0.5703, 0.419], ["O", 0.4433, 0.8836, 0.4721], ["O", 0.7353, 0.8423, 0.4335], ["O", 0.867, 0.2346, 0.5494], ["O", 0.5706, 0.6413, 0.5967], ["Ta", 0.2966, 0.6689, 0.8271], ["O", 0.2281, 0.5068, 0.851], ["O", 0.0462, 0.3759, 0.0615], ["O", 0.9238, 0.229, 0.9253], ["Ta", 0.2313, 0.342, 0.7586], ["Ta", 0.8255, 0.9008, 0.5705], ["La", 0.4232, 0.1922, 0.9572], ["O", 0.3147, 0.7192, 0.2489], ["O", 0.4405, 0.412, 0.9609], ["O", 0.5449, 0.704, 0.3016], ["O", 0.9847, 0.1633, 0.1601], ["Ta", 0.5118, 0.399, 0.279]]}, "structure_after_r2scan": {"lattice_angstrom": [[10.934, -0.198, -0.044], [-0.198, 11.234, 0.138], [-0.044, 0.138, 11.178]], "sites_fractional": [["O", 0.9878, 0.7217, 0.3805], ["La", 0.3966, 0.6647, 0.4716], ["N", 0.5779, 0.0725, 0.0874], ["Ta", 0.7888, 0.6425, 0.0808], ["O", 0.0312, 0.5276, 0.6878], ["O", 0.3948, 0.9743, 0.9461], ["N", 0.7154, 0.0063, 0.6458], ["Ta", 0.6233, 0.7009, 0.7559], ["La", 0.9831, 0.4036, 0.2722], ["La", 0.7589, 0.1912, 0.1036], ["O", 0.6105, 0.1171, 0.4379], ["O", 0.2634, 0.6774, 0.656], ["O", 0.7885, 0.4709, 0.0046], ["La", 0.7577, 0.1799, 0.7761], ["O", 0.2622, 0.0083, 0.5812], ["O", 0.1028, 0.8326, 0.1899], ["O", 0.5188, 0.8387, 0.0932], ["Ta", 0.2687, 0.1759, 0.2821], ["O", 0.4049, 0.4499, 0.4107], ["La", 0.0639, 0.7087, 0.5929], ["O", 0.7811, 0.7524, 0.6806], ["O", 0.7656, 0.0155, 0.9477], ["O", 0.3406, 0.2187, 0.7524], ["N", 0.9075, 0.0276, 0.4619], ["O", 0.8177, 0.2703, 0.3096], ["Ta", 0.0613, 0.1767, 0.0151], ["O", 0.4553, 0.7335, 0.7896], ["N", 0.6108, 0.6099, 0.0624], ["Ta", 0.5859, 0.9622, 0.9655], ["O", 0.593, 0.2544, 0.6557], ["La", 0.2339, 0.8886, 0.0276], ["La", 0.8925, 0.8745, 0.8682], ["La", 0.2454, 0.4531, 0.0704], ["O", 0.0779, 0.2858, 0.7086], ["O", 0.6384, 0.4499, 0.3851], ["N", 0.2867, 0.4309, 0.622], ["O", 0.2039, 0.7953, 0.4392], ["Ta", 0.6075, 0.4428, 0.9753], ["O", 0.8419, 0.5556, 0.2164], ["La", 0.6434, 0.435, 0.6057], ["O", 0.4224, 0.5083, 0.1884], ["O", 0.7942, 0.7854, 0.1672], ["La", 0.755, 0.6491, 0.3774], ["O", 0.4325, 0.249, 0.2658], ["O", 0.1528, 0.0523, 0.361], ["Ta", 0.942, 0.4014, 0.6074], ["O", 0.0645, 0.3423, 0.4741], ["O", 0.2007, 0.2782, 0.9335], ["O", 0.858, 0.501, 0.5006], ["La", 0.5753, 0.945, 0.2886], ["O", 0.3705, 0.0261, 0.3015], ["O", 0.3413, 0.6672, 0.0071], ["O", 0.2016, 0.3338, 0.2693], ["O", 0.9758, 0.8999, 0.6659], ["Ta", 0.1385, 0.6934, 0.2851], ["O", 0.6302, 0.5447, 0.8173], ["Ta", 0.7799, 0.1475, 0.4233], ["O", 0.6428, 0.2869, 0.9265], ["O", 0.1026, 0.5769, 0.1749], ["O", 0.0716, 0.019, 0.9516], ["N", 0.8264, 0.3896, 0.7314], ["Ta", 0.4722, 0.6818, 0.1419], ["O", 0.2783, 0.2254, 0.4607], ["O", 0.2314, 0.1397, 0.1195], ["Ta", 0.2864, 0.9432, 0.4345], ["O", 0.1705, 0.7699, 0.8566], ["La", 0.0775, 0.1233, 0.5585], ["O", 0.9003, 0.6799, 0.953], ["O", 0.5593, 0.0697, 0.8285], ["La", 0.9368, 0.9351, 0.2707], ["O", 0.612, 0.3684, 0.1412], ["La", 0.4891, 0.0849, 0.6263], ["La", 0.9551, 0.4591, 0.8922], ["O", 0.7608, 0.0496, 0.2707], ["O", 0.6695, 0.8088, 0.8831], ["Ta", 0.2428, 0.3959, 0.465], ["O", 0.1831, 0.5603, 0.4116], ["O", 0.442, 0.8834, 0.4737], ["O", 0.7388, 0.8449, 0.4301], ["O", 0.8573, 0.2375, 0.5567], ["O", 0.5757, 0.6437, 0.5945], ["Ta", 0.2921, 0.6675, 0.8236], ["O", 0.2247, 0.5055, 0.8521], ["O", 0.041, 0.3575, 0.0772], ["O", 0.9241, 0.2243, 0.9249], ["Ta", 0.2335, 0.3426, 0.7614], ["Ta", 0.8166, 0.9074, 0.5727], ["La", 0.4222, 0.1857, 0.9568], ["O", 0.3135, 0.7216, 0.2463], ["O", 0.437, 0.4085, 0.9581], ["O", 0.5471, 0.7037, 0.2997], ["O", 0.9759, 0.1268, 0.1535], ["Ta", 0.5155, 0.399, 0.2796]]}, "run_times": ["r²SCAN and HSE06 on the channel's crystal in our DFT code (8 atoms): 279 s on 16 vCPUs (AMD EPYC).", "melt, quench and vibrations of the glass with PET-MAD, 6 runs (93 atoms): 976 to 1,586 s each on 4 vCPUs (Intel Xeon).", "r²SCAN relaxation of the glass in our DFT code, 6 runs (93 atoms): 315 to 918 s each on 16 vCPUs (Intel Xeon).", "levels of the glass in our DFT code, once with HSE06 and twice with dielectric-dependent PBE0, 6 runs (93 atoms): 209 to 682 s each on 16 vCPUs (AMD EPYC, Intel Xeon).", "melt and quench of the insulator on the channel with PET-MAD, 10 runs (233 atoms): 762 to 1,002 s each on 16 vCPUs (AMD EPYC, Intel Xeon).", "r²SCAN relaxation of the stack in our DFT code, 10 runs (233 atoms): 373 to 874 s each on 16 vCPUs (Intel Xeon)."]}